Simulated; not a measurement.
{"formula": "Sr2RhTaO6", "space_group": "Fm-3m", "property": "electronic permittivity and Born charges", "method": {"name": "HSE06 perturbation theory, with the ions held, on the structure from r²SCAN", "program": "dft", "known_error": "In our tests of HSE06 on 19 crystals without moments, the electronic permittivity was typically 2% from the measured one, and at worst 35% too low."}, "notes": ["The indices and the reflectance, at normal incidence, hold well below the gap and above the vibrations, and the polarisability is by Clausius and Mossotti's relation.", "Tensors have x along a and y in the plane of a and b, and a Born tensor is that of the atom at its site's listed position, with a row for each direction of the field.", "The values leave out spin–orbit coupling.", "The remaining notes are on the crystal's structure and ground state.", "In our tests on compounds of Rh, Ir, Pd, Pt or Au with oxygen or a halogen, the gap in r²SCAN was typically 30 to 50% narrower than HSE06's, which may itself be too wide."], "caution": "Some of these results are doubtful; see the notes after them.", "values": {"electronic_permittivity": 4.93, "refractive_index": 2.22, "principal_refractive_indices": [2.22, 2.22, 2.22], "birefringence": 0.0, "reflectance_below_the_gap": 0.144, "electronic_polarisability_Å3_per_formula_unit": 17.0, "electronic_permittivity_tensor": [[4.93, 0, 0], [0, 4.93, 0], [0, 0, 4.93]], "born_charges_e": [{"site": "Sr", "mean": 2.62}, {"site": "Rh", "mean": 2.83}, {"site": "Ta", "mean": 7.81}, {"site": "O", "mean": -2.65, "tensor": [[-4.89, 0, 0], [0, -1.53, 0], [0, 0, -1.53]]}]}, "structure": {"cell": {"a": 7.953}, "sites": [["Sr", "8c", 0.25, 0.25, 0.25], ["Rh", "4a", 0, 0, 0], ["Ta", "4b", 0.5, 0.5, 0.5], ["O", "24e", 0.2529, 0, 0]], "relaxed_in": "r²SCAN", "starting_structure": "a calculated one from the Alexandria database"}, "ground_state": {"method": "r²SCAN", "program": "dft", "energy_above_hull_meV_per_atom": 9, "magnetic_order": "none"}, "notes_on_the_results": {"notes": ["The structure's stability wasn't tested in HSE06. In r²SCAN a vibration at Γ is imaginary, at 126i cm⁻¹.", "The remaining notes are on the crystal's structure and ground state.", "The crystal lies 9 meV per atom above another structure of this formula, one from our own calculations in space group P2_1/c."]}, "run_times": {"this_property": ["HSE06 single point (10 atoms, 4×4×4 k-mesh): 13 s on 16 vCPUs (Intel Xeon).", "HSE06 DFPT permittivity and Born charges with their ground state (10 atoms, 4×4×4 k-mesh, further k-points of its own for the field's response): 53 s on 16 vCPUs (Intel Xeon).", "Together these used 18 vCPU-minutes."]}}